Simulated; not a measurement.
{"formula": "TiVSe3", "space_group": "R-3", "property": "effective masses", "method": {"name": "r²SCAN without spin–orbit coupling or phonons, as the bare bands' conductivity masses, averaged over each edge's carriers at 300 K", "program": "The DFT code and BoltzTraP2 26.3.1", "known_error": "We have no test on magnets, whose masses depend strongly on the functional."}, "notes": ["A carrier's mass is the harmonic mean over directions.", "The distance to the next band is the least at one k-point, among the states within 0.1 eV of the edge.", "The moments are held in their order, which a real crystal may have lost at 300 K. Another order, even of nearly the same energy, can halve or double a heavy mass.", "The remaining notes are on the crystal's structure and ground state.", "r²SCAN can choose the wrong magnetic order, or give one to a crystal that really has none."], "caution": "Some of these results are doubtful; see the notes after them.", "values": {"electron_mass_mₑ": 2.4, "electron_masses_by_direction_mₑ": {"in the ab plane": 2.6, "along c": 2.0}, "electron_density_of_states_mass_mₑ": 5.5, "effective_density_of_conduction_states_at_300_K_per_cm3": 3.2e+20, "distance_to_the_next_conduction_band_of_its_spin_eV": 0.0, "hole_mass_mₑ": 0.83, "hole_masses_by_direction_mₑ": {"in the ab plane": 0.72, "along c": 1.1}, "hole_density_of_states_mass_mₑ": 3.1, "effective_density_of_valence_states_at_300_K_per_cm3": 1.4e+20, "distance_to_the_next_valence_band_of_its_spin_eV": 0.17}, "structure": {"cell": {"a": 6.389, "c": 17.527}, "sites": [["Ti", "6c", 0, 0, 0.1685], ["V", "6c", 0, 0, 0.3366], ["Se", "18f", -0.0042, 0.3262, 0.2495]], "relaxed_in": "r²SCAN", "starting_structure": "a calculated one from the Alexandria database"}, "ground_state": {"method": "r²SCAN", "program": "dft", "energy_above_hull_meV_per_atom": 44, "magnetic_order": "antiferromagnetic"}, "notes_on_the_results": {"notes": ["The gap of these bands, 0.27 eV, is well under HSE06's, 0.89, but HSE06 can overstate the gaps of such compounds, so either may be the nearer.", "The real crystal may be a metal, without these band edges.", "The magnetic cell is twice as large as the crystal's primitive cell. That folds the bands, so the next band can be the same one, brought from another wavevector.", "The remaining notes are on the crystal's structure and ground state.", "Calculated moments can open a gap as narrow as this crystal's in one that is really a metal, as r²SCAN's do in TaSe₂, though a real gap may also be wider."]}, "run_times": {"this_property": ["r²SCAN single point with band energies, 6 runs (20 atoms, 108 k-points, spin-polarised): from 13 s (bands at 1 k-point) to 2.9 min (bands at 320 k-points) on 16 vCPUs (AMD EPYC), summing to 9.6 min.", "BoltzTraP2, band interpolation and Boltzmann transport (20 atoms, 18 bands, 530 irreducible k-points): 8 s on 4 vCPUs (AMD EPYC).", "Together these used 2.6 vCPU-hours."]}}